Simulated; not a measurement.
{"formula": "V5Si3", "space_group": "P6_3/mcm", "property": "electric field gradients and quadrupole couplings", "method": {"name": "r²SCAN", "program": "dft", "known_error": "In our tests on 74 crystals, none a known magnet or with a U, 83 quadrupole couplings lay typically 10% from the measured ones, but small ones can be far off, and in four salts with nearly degenerate d orbitals Fe's Mössbauer splittings were mostly 1.6 to 3 times too large."}, "notes": ["The gradients are for atoms at rest. Vzz is the tensor's principal value of largest size. A coupling is the size of eQVzz/h, for the isotope's tabulated quadrupole moment Q (Stone, IAEA, INDC(NDS)-0833, 2021). A site's number counts its element's sites in the structure's order.", "The gradients are those of the magnetic state, whose order, uneven filling of the orbitals or slight distortion can give a site a gradient or an asymmetry that the structure's symmetry forbids. Where it makes a site's atoms differ, the largest is given. An NQR line leaves out the hyperfine field of that order, which would split it.", "The remaining notes are on the crystal's structure and ground state.", "A real form can lie above another if it is made at high pressure or temperature. DFT can also misrank two forms, as r²SCAN puts rutile above anatase, and hcp Co above bcc.", "r²SCAN can give a metal moments that are too large, or that the real one lacks, and can choose the wrong order."], "caution": "Some of these results are doubtful; see the notes after them.", "values": {"sites": {"V1": {"Vzz_1e21_V_per_m2": -4.33, "asymmetry": 0.0, "Vzz_axis": "along c (towards a neighbouring V)", "isotope": "51V", "quadrupole_coupling_size_MHz": 5.45, "highest_NQR_line_MHz": 1.17}, "V2": {"Vzz_1e21_V_per_m2": -0.78, "asymmetry": 0.35, "Vzz_axis": "at right angles to c (towards a neighbouring Si)", "isotope": "51V", "quadrupole_coupling_size_MHz": 0.985, "highest_NQR_line_MHz": 0.208}, "Si": {"Vzz_1e21_V_per_m2": 3.32, "asymmetry": 0.77}}}, "structure": {"cell": {"a": 7.105, "c": 4.802}, "sites": [["V", "4d", "1/3", "2/3", 0], ["V", "6g", 0.2463, 0, 0.25], ["Si", "6g", 0.6047, 0, 0.25]], "relaxed_in": "r²SCAN", "starting_structure": "a calculated one from the Materials Project"}, "ground_state": {"method": "r²SCAN", "program": "dft", "energy_above_hull_meV_per_atom": 45, "magnetic_order": "ferrimagnetic", "kind_of_order_is_decided_in_this_method": false}, "notes_on_the_results": {"notes": ["By Löwdin's projections, V1's d orbitals hold 4.13 electrons, and dxy + dx²−y² − (dxz + dyz)/2 − dz² is −0.13, with z along the axis of Vzz; V2's d orbitals hold 4.00 electrons, and dxy + dx²−y² − (dxz + dyz)/2 − dz² is −0.01, with z along the axis of Vzz. These counts move charge from anions to cations, so they compare only between sites with like neighbours, and to about 0.03 electron. A positive imbalance makes Vzz more positive, but uneven p orbitals, which aren't counted, often outweigh it.", "At Si, a coarser mesh of k-points may change the gradient by up to a quarter, or by 0.04 × 10²¹ V/m² where it is small.", "The remaining notes are on the crystal's structure and ground state.", "The crystal lies 45 meV per atom above another structure of this formula, a measured one (COD 1539602) in space group I4/mcm.", "The magnetic order is undecided, since the lowest states are too close to rank with confidence."]}, "run_times": {"this_property": ["r²SCAN single point with electric field gradients, 2 runs (16 atoms, spin-polarised): 19 s (490 k-points) and 34 s (1,053 k-points) on 16 vCPUs (AMD EPYC).", "r²SCAN single point (16 atoms, 490 k-points, spin-polarised): 23 s on 16 vCPUs (AMD EPYC).", "Together these used 20 vCPU-minutes."]}}